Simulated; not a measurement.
{"formula": "BaMg3TiN4", "space_group": "Cm", "property": "point defect", "of": {"defect": "Mg on Ti's site"}, "method": {"name": "r²SCAN supercell at one k-point, searched from several starting structures in PBEsol, relaxed in VASP, given its energies by single points in our DFT code, corrected for its size, and set against HSE06's band edges", "program": "VASP 6.6.1 for the supercells' structures, with our DFT code for their energies, our DFT code for the band edges and the permittivity, and pydefect 0.10.1 for the correction", "known_error": "This sort of defect wasn't checked systematically, but donors' levels deeper than 0.1 eV were 0.4 eV from measured ones on average, and anion vacancies' 0.6 eV; formation energies were 0.5 eV off for Schottky and Frenkel pairs, nearly all in halides, and a like calculation of neutral oxygen vacancies was 0.8 eV off. All those tests but the oxygen vacancies' had VASP's energies for the supercells, and not our DFT code's. The cells weren't relaxed again in our DFT code, which would usually change the energies only slightly. A capture's relaxation and emission peak are more sensitive to that."}, "notes": ["Charges from 0 to −2 were calculated, in a supercell of 72 atoms whose images lie 11.0 Å apart. There, at one mean-value k-point, away from Γ, VASP relaxed eight defect structures with PBEsol, and then, with r²SCAN, the best at each charge that the defect held. A relaxation stops, often at its first step in the second functional, once it is predicted to gain under 4 meV more in the first or 8 meV in the second, and that gain is counted. One that runs out of steps may have up to 50 meV left. The size correction (after Kumagai and Oba) uses a static permittivity of 14.8 to 17.2 by axis.", "The remaining notes are on the crystal's structure and ground state.", "The gap in r²SCAN is typically 20 to 30% too narrow, by our tests."], "caution": "Some of these results are doubtful; see the notes after them.", "values": {"host_band_gap_eV": 3.33, "stable_charges": [0, -1, -2], "further_charges_may_be_stable": true, "transition_levels": [{"charges": "0/-1", "above_valence_band_eV": null, "below_conduction_band_eV": null}, {"charges": "-1/-2", "above_valence_band_eV": 1.04, "below_conduction_band_eV": 2.29}], "formation_energy_with_fermi_level_at_valence_band_top_eV": {"0": null, "-1": 3.14, "-2": 4.18}, "formation_energy_with_fermi_level_in_mid_gap_eV": 0.85, "growth_for_these_energies": {"favours_the_defect": "most", "chemical_potentials_from_elements_at_0_K_eV": {"Mg": -0.85, "Ti": -3.62}, "in_equilibrium_with": ["N₂ gas at 1000 K and 1 bar", "solid Mg₃N₂ from the Materials Project", "solid Ba₅Ti₂N₆ from the Materials Project"]}, "opposite_growth": {"chemical_potentials_from_elements_at_0_K_eV": {"Mg": -0.16, "Ti": -1.86}, "in_equilibrium_with": ["elemental Ba", "solid MgTiN₂ from the Materials Project"], "adds_to_formation_energy_eV": 1.06}, "unpaired_electrons": {"-1": 1, "-2": 0}, "capture_of_a_carrier": {"charge_before": -1, "captures": "electron", "zero_phonon_line_eV": 2.29, "relaxation_energy_eV": 0.41, "mean_phonon_energy_meV": 53, "huang_rhys_factor": null, "classical_barrier_to_nonradiative_capture_eV": null, "emission_peak_if_radiative_eV": 1.88, "emission_width_at_300_K_eV": 0.4}}, "structure": {"cell": {"a": 11.807, "b": 3.516, "c": 8.434, "beta": 134.28}, "sites": [["Ba", "2a", 0, 0, 0], ["Mg", "2a", 0.1848, 0, 0.5553], ["Mg", "2a", 0.3748, 0, 0.1948], ["Mg", "2a", 0.651, 0, 0.8303], ["Ti", "2a", 0.8204, 0, 0.4572], ["N", "2a", 0.2541, 0, 0.8546], ["N", "2a", 0.4044, 0, 0.6183], ["N", "2a", 0.62, 0, 0.3696], ["N", "2a", 0.7781, 0, 0.1967]], "relaxed_in": "r²SCAN", "starting_structure": "a calculated one, made by putting other elements into a structure from the Materials Project or the Crystallography Open Database and relaxing it with the learned potential PET-OMat"}, "ground_state": {"method": "r²SCAN", "program": "our DFT code", "energy_above_hull_meV_per_atom": 0, "magnetic_order": "none"}, "notes_on_the_results": {"notes": ["Aligned by the mean electrostatic potential, HSE06's valence-band top lies 0.51 eV below r²SCAN's, and its conduction-band bottom 0.21 eV above r²SCAN's, whose gap is 2.61 eV with the supercell's settings. Unless it is said below, a deep level stays put while those edges move, so its depth changes by that edge's shift.", "The formation energies and levels are from single points in our DFT code with r²SCAN, at the same k-point, on the structures that VASP relaxed: the perfect cell's and the defect's at charges of 0, −1 and −2, and also as the trapped hole distorts it. The elements' energies are our DFT code's too, as the chemical potentials are. The structures, the spins, the orbitals that decide which states count, the band masses and the relaxation that follows a capture are VASP's. So are r²SCAN's own gap and band edges above.", "The level (0/−1) isn't given: a further hole may well be held like the one before it, but this method can't show how deeply. It isn't known whether the defect can turn positive.", "At a charge of −2, it has 4 N at 2.03 to 2.19 Å, where Ti had 4 N at 1.88 to 2.01 Å. At a charge of −1, with one unpaired electron and 65% of the atoms' spin on two N, it has 4 N at 2.05 to 2.15 Å, where Ti had 4 N at 1.88 to 2.01 Å.", "At a charge of −1 the defect can capture an electron from the conduction-band bottom, which frees 2.29 eV. The atoms then move, by 1.7 amu^½ Å in mass-weighted distance, and give 0.41 eV to phonons, so the emission peaks at 1.88 eV. Of that relaxation, 0.19 eV is the correction for the cell's size, mostly for the ions' polarisation beyond it. The motion and its forces are only those within the cell. By the forces that set off that motion, the phonons' mean energy is 53 meV. That makes the band 0.35 eV wide at half its height in the cold, and 0.40 eV at 300 K. The classical barrier to capture and the Huang–Rhys factor are too sensitive to the small forces that were left on the initial structure to be given. Any error in HSE06's gap passes into these energies. Stiff modes rule the phonons' mean energy, so a Huang–Rhys factor made from it would be a lower bound. In our tests in GaN, this method's emission peaks were 0.15 to 0.9 eV too low.", "These further numbers aren't settled. By r²SCAN's own states, at 0, −1 and −2, (0/−1) lies 0.64 eV inside the valence band. A carrier in a wide orbital is counted from its band edge there, and moves with it from r²SCAN to HSE06. The energy of so spread a hole depends on the cell. At its one k-point, the perfect crystal's highest filled level lies 0.15 eV below the valence-band top.", "These numbers aren't settled, and are only for information. With the Fermi level at the valence-band top, the formation energy came out at 3.07 eV or less at a charge of 0. A bound isn't a run's energy, but that of the next charge with a weakly bound carrier added.", "N₂ is taken as no richer than at 1000 K and 1 bar, and all else is at 0 K. With the Fermi level less than 1.24 eV below the conduction-band bottom its energy is below zero, so it would form until it had pushed the Fermi level back.", "Only the nearest neighbours are listed, so longer bonds may be left out. HSE06 often makes so wide a gap too narrow, by a few tenths of an eV or, in the widest, by over 2 eV, so levels may lie further from one edge or both than is given, and one just inside the true gap may be missed. The edges' error also passes into the formation energies of charged states, and of those with a shallow or localised carrier."]}, "run_times": {"this_property": ["Our DFT code, r²SCAN single point (9 atoms, 81 k-points): 16 s on 4 vCPUs (Intel Xeon).", "Our DFT code, HSE06 single point with band energies (9 atoms, 81 k-points, bands at 8 k-points): 83 s on 16 vCPUs (AMD EPYC).", "Our DFT code, r²SCAN single point with band energies (9 atoms, 192 k-points, bands at 4 k-points): 18 s on 4 vCPUs (Intel Xeon).", "Our DFT code, r²SCAN DFPT Γ-point phonons, permittivity and Born charges with their ground state (9 atoms, 144 k-points, further k-points of its own for the field's response): 22 s on 16 vCPUs (AMD EPYC).", "pydefect, finite-size charge corrections, 15 runs: 1 to 5 s each on 4 vCPUs (AMD EPYC), summing to 42 s.", "Our DFT code, r²SCAN single point, 5 runs (72 atoms, 1 k-point): from 40 s (charged cell) to 1.7 min (spin-polarised, charged cell) on 4 vCPUs (Intel Xeon), summing to 5.3 min.", "Our DFT code, r²SCAN single point with band energies (9 atoms, 192 k-points, bands at 18 k-points): 17 s on 4 vCPUs (Intel Xeon).", "Its runs, timed or not, include those on the perfect crystal, and any on an element, but not those behind its hull of competing phases."]}}